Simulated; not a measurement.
{"formula": "La8Ni2Rh", "space_group": "C2/m", "property": "electric field gradients and quadrupole couplings", "method": {"name": "r²SCAN", "program": "dft", "known_error": "In our tests on 74 crystals, none a known magnet or with a U, 83 quadrupole couplings lay typically 10% from the measured ones, but small ones can be far off, and in four salts with nearly degenerate d orbitals Fe's Mössbauer splittings were mostly 1.6 to 3 times too large."}, "notes": ["The gradients are those of the magnetic state, whose order, uneven filling of the orbitals or slight distortion can give a site a gradient or an asymmetry that the structure's symmetry forbids. An NQR line leaves out the hyperfine field of that order, which would split it."], "caution": "Some of these results are doubtful; see the notes after them.", "values": {"sites": null}, "structure": {"cell": {"a": 19.227, "b": 3.927, "c": 9.217, "beta": 94.51}, "sites": [["La", "4i", 0.099, 0, 0.5459], ["La", "4i", 0.1556, 0, 0.9617], ["La", "4i", 0.2745, 0, 0.6699], ["La", "4i", 0.4867, 0, 0.7885], ["Rh", "2a", 0, 0, 0], ["Ni", "4i", 0.3306, 0, 0.2678]], "relaxed_in": "r²SCAN", "starting_structure": "a guess, made by putting other elements into a known structure and scaling its cell"}, "ground_state": {"method": "r²SCAN", "program": "dft", "energy_above_hull_meV_per_atom": 39, "magnetic_order": "ferromagnetic", "kind_of_order_is_decided_in_this_method": false}, "notes_on_the_results": {"notes": ["The gradients are for atoms at rest. Vzz is the tensor's principal value of largest size, in 10²¹ V/m², and η its asymmetry. C_Q is the size of eQVzz/h, for ¹³⁹La, which has spin 7/2 and Q = +206 mb (Stone, IAEA, INDC(NDS)-0833, 2021). A site's number counts its element's sites in the structure's order. None is given as a value, since a gradient at La didn't settle.", "At La1, Vzz = +6.14 at 83° to its shortest bond (to Ni) and η = 0.45, so ¹³⁹La has C_Q = 30.6 MHz and its highest NQR line at 6.42 MHz. A coarser mesh of k-points changes it by 14%.", "The gradient at La2 didn't settle, since its Vzz of about −2.35 changes by 0.89 on a coarser mesh of k-points.", "The gradient at La3 didn't settle, since its Vzz of about −4.70 changes by 1.24 on a coarser mesh of k-points.", "At La4, Vzz = −5.30 along a and η = 0.13, so ¹³⁹La has C_Q = 26.4 MHz and its highest NQR line at 5.65 MHz. A coarser mesh of k-points changes it by 19%.", "Vzz at other sites: Rh −10.7, Ni +5.43.", "At another element's site that isn't called unsure, a coarser mesh of k-points may change the gradient by up to a quarter, or by 0.04 × 10²¹ V/m² where it is small.", "The remaining notes are on the crystal's structure and ground state.", "The magnetic order is undecided, since the lowest states are too close to rank with confidence. DFT often gives a metal weak moments that the real one lacks, so this one's may not be real."]}, "run_times": {"this_property": ["r²SCAN single point with electric field gradients (11 atoms, 576 k-points, spin-polarised): 14 min on 32 vCPUs (AMD EPYC).", "r²SCAN single point with electric field gradients (11 atoms, 270 k-points, spin-polarised): 2.6 min on 16 vCPUs (AMD EPYC).", "Together these used 8.4 vCPU-hours."]}}